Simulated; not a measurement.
{"material": "amorphous Si₈₆Al₉P₅ oxide", "family": "silicate glasses and oxynitrides", "design": {"base": "Si", "second": "Al", "second_percent": 9, "third": "P", "third_percent": 5, "fourth": null, "fourth_percent": 0, "nitrogen": 0}, "nominal_atomic_percent": {"Al": 3.02, "O": 66.44, "P": 1.68, "Si": 28.86}, "method": "One cell of this glass, which learned potentials quenched from the melt and DFT then relaxed. One cell's values scatter about the glass's. Springs kept the hot anions from pairing. So fast a quench leaves more disorder than a real glass has, and the composition may really crystallise or unmix. VASP then calculated the cells in r²SCAN+rVV10 at one k-point, without spin. A cell counts as relaxed if no force is over 0.15 eV/Å. A learned potential proposes how the ions follow a strain or a field, and directions in which it slides are pinned. That can leave one cell's modulus a fifth too high. The moduli are Voigt's averages, an upper bound. Neighbours are counted within 1.32 times the cation's usual distance to its three nearest anions, and their means are over the cations. The mean bond length averages each kind of bond's median. The formation energy is from the elements' crystals and molecules, whose runs had their own cutoff and k-meshes, with no correction. The electrons' responses are plain r²SCAN's. The spectrum is of independent electrons on a finer mesh, with the empty bands raised by HSE06's shift. Tauc's line is fitted where α is 30,000 to 200,000 per cm, and no gap is given where it ends well below the cells' lowest transitions. The index is at 633 nm, from ε∞ in a finite field, with that spectrum's dispersion.", "check_against_measurements": {"summary": "Against measurements on dense films and bulk glasses of oxides and oxynitrides, this method's mean error, and its root-mean-square error in a change, were: density 1% low and 5% (45 cases); Young's modulus 18% low and 21% (29 cases); index 1% high and 3% (34 cases); dielectric constant κ 3% low and 37% (76 cases); Tauc gap 13% low and 23% (31 cases, and 1 with no value). Over amorphous materials of all sorts, they were 1% high and 2% for 50 bond lengths, and 1% high and 13% for 53 coordination numbers. No formation energy or thermal conductivity was compared.", "properties": {"density": {"bar": "met", "least_change_taken_as_resolved": "12%"}, "Young's modulus": {"bar": "missed, with an error in a change of 21% (23% among films), against a bar of 11% and 64% for predicting no change", "least_change_taken_as_resolved": "26%"}, "refractive index": {"bar": "missed, with an error in a change of 4.1% among films, against a bar of 3.5% and 19% for predicting no change", "least_change_taken_as_resolved": "7%"}, "dielectric constant κ": {"bar": "missed, with an error in a change of 37% (45% among films), against a bar of 15% and 90% for predicting no change", "least_change_taken_as_resolved": "57%"}, "Tauc gap": {"bar": "missed, with an error in a change of 23%, against a bar of 9% and 39% for predicting no change", "least_change_taken_as_resolved": "26%"}, "mean bond length": {"bar": "missed, with an error in a change of 2.7% among films, against a bar of 2% and 22% for predicting no change", "least_change_taken_as_resolved": "4%"}, "mean coordination number": {"bar": "missed, with an error in a change of 13% (15% among films), against a bar of 10% and 69% for predicting no change", "least_change_taken_as_resolved": "17%"}}}, "atoms_in_the_cell": {"Al": 3, "O": 65, "P": 1, "Si": 29}, "density_g_per_cm3": 2.303, "youngs_modulus_gpa": 72.506, "mean_coordination": 4.03, "mean_bond_length_angstrom": 1.629, "formation_energy_ev_per_atom": -2.966, "static_dielectric_constant": 4.062, "refractive_index": 1.48, "tauc_gap_ev": 7.608, "bulk_modulus_gpa": 48.995, "shear_modulus_gpa": 28.925, "electronic_dielectric_constant": 2.167, "hse06_gap_between_levels_at_gamma_ev": 6.66, "failures": [], "structure_from_the_learned_potential": {"cubic_cell_side_angstrom": 11.259, "positions_angstrom": {"Al": [[1.086, 3.502, 10.041], [5.042, 0.501, 5.241], [1.428, 11.127, 11.24]], "O": [[5.749, 0.245, 3.702], [7.616, 2.866, 0.367], [9.598, 7.824, 0.393], [2.974, 8.977, 8.772], [1.538, 1.618, 10.062], [2.135, 7.929, 3.091], [1.976, 9.587, 1.086], [8.017, 3.622, 6.212], [5.566, 6.134, 10.938], [6.473, 3.238, 2.797], [3.945, 4.479, 7.047], [1.806, 5.323, 2.728], [7.501, 10.251, 8.291], [0.331, 10.341, 10.18], [8.885, 6.265, 9.725], [5.12, 3.694, 0.583], [6.018, 2.19, 5.286], [1.416, 1.648, 3.762], [1.807, 3.711, 8.459], [3.423, 1.068, 5.415], [4.034, 2.473, 3.401], [3.933, 4.617, 9.612], [7.615, 8.467, 6.117], [0.629, 6.474, 0.706], [9.974, 6.295, 2.534], [5.761, 9.858, 1.755], [8.469, 1.763, 4.382], [11.205, 8.585, 2.17], [2.822, 9.18, 6.177], [9.509, 8.09, 4.381], [9.875, 8.652, 9.109], [5.19, 10.302, 6.149], [9.17, 5.549, 4.935], [1.663, 4.008, 0.353], [5.082, 7.623, 6.072], [10.372, 0.468, 3.245], [4.432, 8.987, 3.98], [4.963, 4.543, 4.667], [5.359, 10.005, 9.602], [7.925, 0.185, 2.27], [7.881, 1.089, 6.858], [11.062, 4.66, 9.802], [5.764, 1.204, 1.215], [6.37, 3.829, 9.576], [8.498, 10.432, 4.622], [7.006, 8.437, 3.571], [2.901, 6.146, 5.017], [1.287, 10.296, 3.365], [8.884, 3.59, 9.323], [7.678, 1.358, 9.439], [3.836, 2.138, 8.679], [0.901, 0.763, 1.344], [4.051, 8.395, 11.078], [7.162, 5.981, 6.667], [0.36, 6.583, 4.567], [3.132, 11.044, 10.36], [9.843, 11.254, 8.398], [0.58, 9.567, 7.651], [9.65, 5.259, 7.491], [5.143, 7.368, 1.992], [6.305, 7.88, 8.301], [2.439, 0.089, 7.865], [7.572, 8.597, 10.362], [3.209, 6.115, 0.723], [2.473, 3.582, 5.13]], "P": [[1.39, 9.102, 2.386]], "Si": [[5.567, 8.665, 2.853], [6.289, 0.055, 2.224], [8.823, 0.384, 3.603], [0.667, 0.536, 2.887], [1.804, 6.462, 3.87], [8.27, 0.388, 8.272], [3.559, 4.734, 5.499], [10.655, 7.219, 1.395], [10.061, 6.605, 4.128], [7.67, 2.169, 5.707], [8.516, 5.144, 6.355], [10.788, 9.975, 8.853], [3.874, 9.543, 9.986], [2.753, 1.017, 9.143], [5.265, 4.595, 10.49], [8.986, 7.814, 10.17], [6.535, 7.461, 6.771], [1.815, 5.401, 1.084], [3.382, 3.732, 8.379], [4.505, 7.026, 0.545], [2.186, 9.757, 7.564], [8.133, 8.868, 4.655], [6.249, 2.749, 1.243], [5.387, 3.151, 3.978], [4.362, 9.02, 5.618], [2.778, 2.15, 4.435], [7.635, 2.884, 9.989], [6.679, 9.194, 9.152], [9.686, 4.981, 9.105]]}}, "structure_relaxed_by_dft": {"cubic_cell_side_angstrom": 11.235, "positions_angstrom": {"Al": [[1.083, 3.484, 10.017], [5.036, 0.499, 5.233], [1.425, 11.104, 11.217]], "O": [[5.736, 0.252, 3.694], [7.598, 2.862, 0.36], [9.58, 7.819, 0.397], [2.966, 8.958, 8.747], [1.526, 1.613, 10.04], [2.144, 7.916, 3.076], [1.983, 9.567, 1.079], [8.01, 3.609, 6.206], [5.571, 6.128, 10.9], [6.464, 3.228, 2.789], [3.956, 4.478, 7.038], [1.818, 5.31, 2.726], [7.483, 10.214, 8.264], [0.34, 10.308, 10.152], [8.851, 6.245, 9.719], [5.104, 3.7, 0.583], [6.001, 2.192, 5.276], [1.404, 1.652, 3.771], [1.801, 3.685, 8.43], [3.421, 1.072, 5.412], [4.015, 2.478, 3.388], [3.912, 4.618, 9.596], [7.594, 8.436, 6.111], [0.638, 6.462, 0.705], [9.96, 6.284, 2.532], [5.742, 9.833, 1.744], [8.449, 1.766, 4.365], [11.194, 8.571, 2.172], [2.809, 9.162, 6.15], [9.5, 8.087, 4.377], [9.843, 8.626, 9.088], [5.185, 10.276, 6.142], [9.146, 5.546, 4.93], [1.661, 3.984, 0.351], [5.059, 7.596, 6.056], [10.351, 0.444, 3.243], [4.423, 8.97, 3.965], [4.963, 4.549, 4.647], [5.341, 9.999, 9.578], [7.905, 0.185, 2.254], [7.854, 1.077, 6.837], [11.04, 4.646, 9.783], [5.733, 1.204, 1.203], [6.345, 3.807, 9.541], [8.46, 10.418, 4.62], [6.996, 8.412, 3.564], [2.911, 6.155, 5.012], [1.307, 10.277, 3.362], [8.861, 3.578, 9.289], [7.658, 1.341, 9.418], [3.842, 2.134, 8.672], [0.905, 0.764, 1.345], [4.048, 8.376, 11.054], [7.13, 5.951, 6.666], [0.371, 6.576, 4.562], [3.12, 11.022, 10.338], [9.823, 11.228, 8.374], [0.568, 9.538, 7.621], [9.631, 5.264, 7.479], [5.137, 7.335, 1.992], [6.27, 7.859, 8.293], [2.429, 0.091, 7.844], [7.542, 8.582, 10.354], [3.21, 6.094, 0.711], [2.475, 3.591, 5.131]], "P": [[1.4, 9.088, 2.38]], "Si": [[5.56, 8.637, 2.842], [6.269, 0.055, 2.212], [8.799, 0.382, 3.593], [0.668, 0.538, 2.889], [1.813, 6.455, 3.863], [8.248, 0.376, 8.247], [3.566, 4.741, 5.493], [10.638, 7.207, 1.391], [10.045, 6.599, 4.125], [7.652, 2.164, 5.693], [8.494, 5.133, 6.347], [10.761, 9.946, 8.831], [3.861, 9.524, 9.966], [2.745, 1.018, 9.122], [5.253, 4.592, 10.461], [8.954, 7.797, 10.158], [6.508, 7.434, 6.764], [1.819, 5.381, 1.08], [3.379, 3.725, 8.36], [4.505, 7.005, 0.54], [2.173, 9.733, 7.537], [8.115, 8.849, 4.654], [6.231, 2.746, 1.236], [5.373, 3.148, 3.966], [4.351, 8.999, 5.601], [2.768, 2.156, 4.436], [7.615, 2.87, 9.958], [6.655, 9.174, 9.138], [9.662, 4.972, 9.09]]}}, "run_times": ["melt and quench on the learned potential PET-MAD-S 1.6 (with VASP's single points, to correct its pressure), 6 runs (98 to 101 atoms): 2,520 to 8,027 s each on 4 vCPUs (AMD EPYC, Intel Xeon).", "r²SCAN+rVV10 relaxation in VASP, 6 runs (98 to 101 atoms): 279 to 580 s each on 16 vCPUs (AMD EPYC, Intel Xeon).", "r²SCAN response to a field in VASP, 4 runs (98 to 101 atoms): 1,241 to 2,748 s each on 16 vCPUs (AMD EPYC).", "r²SCAN response to a field in VASP (again, by damped steps, as the Born charges had missed their sum rule), 3 runs (98 to 101 atoms): 1,092 to 2,382 s each on 16 vCPUs (AMD EPYC, Intel Xeon).", "r²SCAN+rVV10 force constants in VASP, 4 runs (98 to 101 atoms): 527 to 631 s each on 16 vCPUs (AMD EPYC, Intel Xeon).", "r²SCAN+rVV10 elastic constants in VASP, 6 runs (98 to 101 atoms): 435 to 1,315 s each on 16 vCPUs (AMD EPYC, Intel Xeon).", "HSE06 levels in VASP, 4 runs (98 to 101 atoms): 152 to 173 s each on 16 vCPUs (AMD EPYC, Intel Xeon).", "r²SCAN optical spectrum in VASP, 4 runs (98 to 101 atoms): 356 to 642 s each on 16 vCPUs (AMD EPYC)."]}